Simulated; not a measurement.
{"formula": "KYbW2O8", "space_group": "C2/c", "property": "the optical frequencies, with the atoms that move in each", "method": {"name": "lattice dynamics at Γ, starting from the crystal as relaxed in PBEsol", "program": "our DFT code", "run_in": "PBEsol", "as_run": ["Our DFT code calculated the vibrations at Γ by perturbation theory in PBEsol, for the relaxed crystal, in its magnetic order."], "in_general": "The harmonic frequencies at the zone centre of the primitive cell are calculated in the ground state's own method and magnetic order, for a metal or an insulator. They leave out the longitudinal shift, anharmonicity and the rest of the zone, so they can't show that a crystal is stable. Against 15 or more crystals' measurements, r²SCAN's and HSE06's highest frequency was typically 2 or 3% off, more if soft. Our DFT code gives the force constants, or VASP the forces on displaced atoms, from which our own scripts take them. The scripts impose the crystal's symmetry and the acoustic sum rule, and find the modes.", "caveats": ["The ground state's runs didn't search the filling of the open d or f shell, so a state of lower energy, perhaps with a gap, may have been missed."]}, "notes": ["Our DFT code calculated the vibrations at Γ by perturbation theory in PBEsol, for the relaxed crystal, in its magnetic order."], "caution": "Some of these results are doubtful; see the notes after them.", "values": {"lowest_optical_vibration_at_Γ_in_cm⁻¹": -56, "highest_vibration_at_Γ_without_the_longitudinal_shift_in_cm⁻¹": 912}, "structure": {"cell": {"a": 10.637, "b": 10.29, "c": 7.454, "beta": 130.81}, "sites": [["K", "4e", 0, 0.2037, 0.25], ["Yb", "4e", 0, 0.7719, 0.25], ["W", "8f", 0.1983, 0.4991, 0.7342], ["O", "8f", 0.0212, 0.3907, 0.9682], ["O", "8f", 0.126, 0.0858, 0.6879], ["O", "8f", 0.1922, 0.4267, 0.4472], ["O", "8f", 0.22, 0.1584, 0.1224]], "relaxed_in": "PBEsol", "starting_structure": "a calculated one from the Materials Project"}, "notes_on_the_results": {"notes": ["Optical vibrations at Γ in cm⁻¹, each with the element that has the largest share of its kinetic energy: 56i (79% Yb), 53 (71% Yb), 81 (81% W), 89 (45% K), 96 (43% W), 98 (52% W), 104 (71% W), 106 (85% K), 106 (50% Yb), 108 (47% K), 118 (77% K), 120 (86% K), 121 (51% K), 138 (67% W), 140 (67% K), 145 (36% K), 153 (89% O), 159 (77% O), 162 (74% W), 167 (85% O), 179 (45% W), 190 (49% W), 197 (94% O), 203 (51% W), 208 (57% O), 222 (85% O), 222 (93% O), 245 (55% O), 249 (86% O), 270 (80% O), 270 (89% O), 275 (98% O), 278 (95% O), 289 (97% O), 293 (99% O), 299 (91% O), 311 (95% O), 323 (95% O), 325 (94% O), 334 (88% O), 341 (83% O), 361 (92% O), 363 (93% O), 372 (93% O), 384 (87% O), 398 (97% O), 410 (97% O), 421 (98% O), 422 (98% O), 434 (89% O), 437 (99% O), 492 (100% O), 508 (100% O), 563 (92% O), 573 (92% O), 646 (98% O), 650 (98% O), 701 (95% O), 717 (95% O), 739 (93% O), 748 (93% O), 752 (93% O), 757 (91% O), 782 (91% O), 795 (92% O), 860 (99% O), 879 (97% O), 905 (98% O), 912 (98% O).", "The lowest frequency is too near zero to tell whether the crystal would distort, since for such a vibration a real one under 60 cm⁻¹ can't be told from an imaginary one.", "With an imaginary vibration, no element's frequency in step with its copies is given, nor the root mean square of all."], "on_the_method": {"caveats": ["The lowest frequency is too near zero to tell whether the crystal would distort, since for such a vibration a real one under 60 cm⁻¹ can't be told from an imaginary one."]}}, "run_times": {"this_calculation": ["Our DFT code, PBEsol DFPT Γ-point phonons with their ground state (24 atoms, 294 k-points, spin-polarised): 4.7 h on 16 vCPUs (AMD EPYC)."]}}